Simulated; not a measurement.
{"formula": "Mn3Al2Si3O12", "space_group": "Ia-3d", "property": "altermagnetism and spin splitting", "method": {"name": "r²SCAN+U (U = 1.7 eV on Mn)", "program": "dft", "known_error": "Its classing of a given order agreed with a second analysis for all 137 antiferromagnets in our tests, so it is as sure as the calculated order and structure."}, "notes": ["These values belong to the calculated collinear order, which may well not be the real one, and another order would have others.", "The remaining notes are on the crystal's structure and ground state.", "In our tests on oxides of divalent Mn or Ni, the gap in r²SCAN with a U was mostly too narrow, by up to 1.8 eV.", "r²SCAN+U can choose the wrong magnetic order, or give one to a crystal that really has none."], "caution": "Some of these results are doubtful; see the notes after them.", "values": {"is_altermagnet": false, "largest_spin_moment_within_a_sphere_μB": 4.36, "best_other_order_less_best_altermagnet_meV_per_magnetic_atom": -0.4}, "structure": {"cell": {"a": 11.623}, "sites": [["Mn", "24c", 0.125, 0, 0.25], ["Al", "16a", 0, 0, 0], ["Si", "24d", 0.375, 0, 0.25], ["O", "96h", 0.0352, 0.0475, 0.6522]], "relaxed_in": "r²SCAN+U (U = 1.7 eV on Mn)", "starting_structure": "a measured one from the Crystallography Open Database"}, "ground_state": {"method": "r²SCAN+U", "program": "dft", "energy_above_hull_meV_per_atom": 0, "magnetic_order": "antiferromagnetic", "kind_of_order_is_decided_in_this_method": false}, "notes_on_the_results": {"notes": ["In the calculated order, spins are opposed in 2/3 of the Mn–Mn pairs at 3.56 Å. The real crystal's pattern can be another.", "It isn't an altermagnet, since an inversion takes one spin's atoms to the other's, which makes the two spins' bands the same at every k-point. Of the orders that were searched, the best altermagnet lies within 0.5 meV per Mn of it, which is too close to rank. That compares the best order of each sort on the structure and k-points of the search's rougher runs, and so leaves out what each gains by relaxing. The two oppose about the same shares of the near pairs of spins, so a list of orders by those shares may show them as one.", "The remaining notes are on the crystal's structure and ground state.", "The magnetic order is undecided, since the lowest states are too close to rank with confidence.", "The gap depends on the order: in r²SCAN+U and on the same k-points, another state, with a net moment of 5.0 μB per formula unit, has a gap that is 0.10 eV narrower."]}}